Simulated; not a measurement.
{"formula": "NiPd", "space_group": "R-3m", "property": "magnetocrystalline anisotropy and orbital moments", "method": {"name": "r²SCAN with spin–orbit coupling, in the projected form, by second variation, summed by tetrahedra", "program": "dft", "known_error": "On 20 ferromagnetic metals in our tests, given their measured structures and orders, it had the measured easy direction for 16 and the anisotropy constant within a factor of two for 10, but another order can reverse its sign. r²SCAN has no unique form for spins that can tilt. On 60 random magnets with small cells, in the DFT code but with smearing, older PAW data and coarser k-meshes, the spin–orbit part in its multicollinear form, which we trust less, differed from the projected form's by a median of 21%, and had the other sign for 6. In the projected form, second variation came within 10% of self-consistent runs for 56 of the 58 of those that had both."}, "notes": ["The anisotropy is for 0 K, and includes the dipolar energy. We haven't tested the orbital moments against measurements.", "The remaining notes are on the crystal's structure and ground state.", "r²SCAN can give a metal moments that are too large, or that the real one lacks, and can choose the wrong order."], "caution": "Some of these results are doubtful; see the notes after them.", "values": {"anisotropy_constant_MJ_per_m3": 0.025, "anisotropy_energy_meV_per_magnetic_atom": 0.0041, "easy_axis": "c", "direction_is_clear_of_the_k_point_error": false, "spin_magnetisation_T": 0.5, "orbital_moments_μB": {"spins along c": {"Ni": 0.065, "Pd": 0.013}, "spins along a": {"Ni": 0.066, "Pd": 0.021}}}, "structure": {"cell": {"a": 2.68, "c": 12.673}, "sites": [["Ni", "3a", 0, 0, 0], ["Pd", "3b", 0, 0, 0.5]], "relaxed_in": "r²SCAN", "starting_structure": "a calculated one from the Materials Project"}, "ground_state": {"method": "r²SCAN", "program": "dft", "energy_above_hull_meV_per_atom": 49, "magnetic_order": "ferromagnetic"}, "notes_on_the_results": {"notes": ["Spin–orbit coupling is added to the collinear state by second variation. In r²SCAN the spin moments within atomic spheres are Ni 1.05, Pd 0.19 μB.", "The easy axis comes out as c. Spins at right angles to it, along a, cost 0.0041 meV per magnetic atom more, so K = 0.025 MJ/m³, to within about 0.074 from the k-points and how they are summed. K is too near its error, so which direction is easier isn't settled.", "In meV per magnetic atom, the energy along a less that along c is made of +0.0188 from spin–orbit coupling in second variation with smearing, −0.0085 from removing the smearing and −0.0062 from the dipolar fields between the atoms (without a sample's shape). Half the change in each element's spin–orbit energy is Ni −0.0970, Pd +0.1257. That splits what two elements cause together equally between them, and would add up to the first part if second order were exact.", "Orbital moments are means over a site's atoms, projected on orthogonalised (Löwdin) atomic orbitals, in second variation, and positive where parallel to the atom's spin.", "The anisotropy field 2|K|/M would be 0.126 T and the hardness 0.35, but no field, magnetic hardness or energy product is given as a value, since K's sign isn't settled.", "The elements' parts nearly cancel, so second variation may be far off a self-consistent result.", "The dipolar part is summed over the spin density of the run without spin–orbit coupling. It leaves out each atom's field on itself, taking an atom to be all the points that lie nearest to it. With touching spheres as the atoms, it would be −0.0058 meV per magnetic atom, in place of −0.0062.", "In its projected form, r²SCAN sees the spin density only along the direction that is being tested, so a tilt of the spins away from that direction has no exchange field.", "By the DFT code's own check, second variation's spin–orbit part may be off even in sign, through terms of higher order in the coupling or too coarse a k-mesh.", "The finest k-mesh has 37,044 points. The directions' energies are summed on it by tetrahedra, which have no smearing but converge more slowly with the k-mesh. The density, the spin and orbital moments and the elements' shares have a Gaussian smearing of 0.1 eV. The PAW data and the cutoff, of 528 eV, are the defaults of the DFT code."]}, "run_times": {"this_property": ["r²SCAN single point (2 atoms, 1,372 k-points, spin-polarised): 10 s on 4 vCPUs (Intel Xeon).", "NumPy and SciPy, dipolar sum over the spin density: 1 s on 4 vCPUs (Intel Xeon).", "r²SCAN single point with force-theorem magnetic anisotropy, continued from the converged state, 2 runs (2 atoms, 1,372 k-points, spin-polarised): 38 s (10,976-point k-mesh for the non-self-consistent bands) and 74 s (37,044-point k-mesh for the non-self-consistent bands) on 4 vCPUs (Intel Xeon).", "Together these used 8.2 vCPU-minutes."]}}